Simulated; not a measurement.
{"material": "amorphous SiO₂/largely crystalline HfO₂ with an oxide layer of 50% Ca and 50% V", "family": "dipole layers between amorphous silica and largely crystalline hafnia", "design": {"dopant": "V", "codopant": "Ca", "share": 50}, "added_cations_1e14_per_cm2": {"Ca": 3.63, "V": 3.63}, "method": "Learned potentials made this structure. NEP89 quenched the two films, and PET-MAD relaxed them, and then, with every mass set to 25 u, melted the middle of the stack at 5000 K, held it at 3200 K for 4.5 ps, cooled it to 1400 K in 9 ps and then to 100 K, and relaxed it. r²SCAN at 500 eV (PAW, Γ point, dipole correction) then relaxed it for up to 12 steps, towards 0.12 eV/Å. Atoms tagged 0 stayed where the potentials put them, and those tagged 2 moved as one body. The undoped stacks' and crystalline oxides' values were calculated beforehand in the DFT code, with the same PAW files. A threshold shift is the vacuum step of a blank, which is the same stack with a layer of HfO₂, less this stack's.", "check_against_measurements": "This method missed its check: for six elements, differences between mean shifts were 0.32 V off, where 0.25 was allowed and predicting no change gives 0.44. That supports a large change's direction, and not its size. The other quantities are unchecked. No measured shift was compared for Ca. No measured shift was compared for V.", "limits": "There is no silicon channel, gate metal or fixed charge, and the layer was put at the interface by hand. The potentials have no explicit long-range electrostatics. PET-MAD's energies favour large dipoles more than r²SCAN's do, so it probably exaggerates differences between layers. The slab's free faces can set its gap. The melt's height is fixed by an assumed volume for each oxide, which the added thickness mostly repeats.", "note": "This is one small glass. Its step scatters from glass to glass by 0.6 to 1.2 V, depending on the layer, so only the mean of many is a prediction. A state's shares are as the DFT code divides it among the atoms, and another division would give other shares.", "zero_of_the_shifts": "The blank only adds HfO₂ to HfO₂, which should shift nothing, yet its vacuum step lies 0.26 ± 0.05 V from that of the stack with no layer, for an unknown cause. So the zero of these shifts is unsure by about that much, and those from the blank were mostly more negative than the measured ones.", "threshold_shift_of_all_cells_V": {"mean": -0.454, "standard_error": 0.074, "cells": 126, "mean_from_the_stack_with_no_layer": -0.197}, "r2SCAN": {"vacuum_step_hafnia_less_silica_eV": -1.774, "slab_gap_eV": 1.67, "highest_filled_state_shares": {"Si": 0.04, "O": 0.93, "Hf": 0.0, "Ca": 0.02, "V": 0.01}, "lowest_empty_state_shares": {"Si": 0.0, "O": 0.26, "Hf": 0.02, "Ca": 0.0, "V": 0.71}, "threshold_shift_V": -0.309, "largest_force_left_eV_per_angstrom": 0.107, "dopants": {"Ca": {"effective_coordination_number": 4.41, "oxygen_bond_angstrom": 2.34, "share_of_its_oxygens_on_Si": 0.2, "share_of_its_oxygens_on_Hf": 0.6}, "V": {"effective_coordination_number": 4.2, "oxygen_bond_angstrom": 1.747, "share_of_its_oxygens_on_Si": 0.12, "share_of_its_oxygens_on_Hf": 0.65}}, "Si_O_Si_bridges": 46, "oxygens_on_one_Si": 4, "O_O_bonds": 0}, "structure_from_the_learned_potentials": {"cell_angstrom": [10.5, 10.5, 29.0], "elements": "Si Si Si O O Si O Si O O O O O Si O Si O Si O O O Si O O Si O O O O O Si Si Si O Si Si O Si O O O O Si O Si O O O O O Si Si O O O Si Si O O O Si O O Si O O O O O O O O Hf O O O Hf O O O O O O O O O O O Hf Hf O O O O Hf O Hf Hf Hf Hf Hf O O O O Hf O Hf O Hf Hf O O O O Hf O O Hf O Hf Hf Hf O O Hf Hf O Hf Hf O O O O Hf O O O O O O O O O O O Ca O O O V O V O O O O O V O O Ca Ca V Ca O", "tags": "1000001001111010101000100000111111001100000110100011111111101111011010001222122122122221111112211121212112121222112111222112211122122121112212211111111111111111111111", "positions_angstrom": [[4.397, 6.44, 11.678], [4.351, 6.326, 8.661], [2.448, 8.462, 7.813], [2.838, 4.144, 5.972], [7.627, 9.33, 5.115], [5.653, 1.527, 7.562], [5.363, 0.545, 8.777], [7.677, 0.293, 5.809], [6.146, 0.677, 6.243], [0.228, 4.863, 13.018], [8.064, 7.58, 12.369], [3.814, 6.425, 10.158], [4.009, 9.014, 14.899], [7.079, 5.138, 5.915], [7.707, 9.866, 11.169], [1.261, 4.443, 6.222], [2.195, 4.018, 10.029], [0.442, 7.311, 6.163], [4.223, 9.839, 10.728], [1.574, 8.473, 6.429], [0.241, 3.421, 5.421], [9.214, 2.897, 5.738], [8.27, 4.983, 11.971], [8.537, 1.519, 5.078], [8.112, 7.9, 5.745], [5.745, 7.101, 8.503], [7.882, 7.853, 7.366], [10.353, 6.924, 7.614], [10.108, 4.082, 10.353], [10.079, 10.455, 11.69], [0.128, 7.598, 9.101], [9.128, 10.089, 10.417], [7.597, 6.343, 11.399], [0.629, 6.273, 9.888], [7.291, 6.694, 8.355], [4.309, 4.074, 6.651], [3.61, 0.095, 13.063], [7.494, 9.098, 12.579], [3.362, 9.729, 8.161], [4.557, 2.524, 6.963], [8.149, 4.062, 5.353], [8.451, 0.153, 7.227], [8.473, 1.536, 8.095], [9.561, 8.675, 9.722], [3.949, 0.117, 9.36], [7.405, 5.312, 7.507], [1.428, 8.538, 9.049], [3.285, 7.091, 7.727], [7.002, 2.208, 8.165], [9.685, 7.836, 5.31], [4.399, 9.398, 12.282], [9.72, 4.194, 11.962], [7.999, 6.52, 9.805], [3.952, 5.227, 12.531], [9.534, 2.581, 12.41], [0.139, 1.422, 12.064], [2.401, 2.497, 10.511], [9.03, 0.933, 9.504], [0.958, 1.836, 10.741], [4.376, 4.826, 8.086], [2.833, 1.488, 13.212], [6.012, 6.418, 11.465], [3.16, 2.469, 11.948], [0.82, 4.705, 9.459], [0.984, 4.418, 7.842], [3.138, 1.513, 9.483], [5.924, 9.346, 12.863], [9.368, 2.627, 7.335], [3.886, 7.872, 12.342], [7.318, 6.586, 5.18], [1.026, 5.926, 5.585], [5.529, 4.662, 5.725], [1.339, 9.853, 19.856], [3.763, 6.318, 22.099], [6.25, 1.072, 23.858], [3.763, 9.818, 22.101], [6.629, 2.765, 19.781], [6.293, 6.319, 21.901], [1.046, 6.314, 21.922], [2.35, 8.007, 20.124], [6.249, 4.57, 23.856], [3.451, 1.064, 23.919], [5.198, 1.018, 20.292], [8.69, 8.066, 23.922], [1.005, 4.565, 23.878], [6.25, 8.075, 23.851], [9.02, 2.811, 22.107], [3.241, 2.423, 14.461], [6.598, 9.874, 19.719], [5.141, 10.368, 15.994], [5.031, 8.091, 19.972], [10.416, 4.573, 20.209], [5.512, 10.392, 18.032], [6.292, 9.825, 21.897], [2.302, 6.315, 23.502], [3.585, 1.101, 16.596], [1.286, 6.208, 19.788], [9.144, 4.49, 18.309], [10.137, 1.063, 22.402], [9.219, 1.0, 18.499], [7.543, 9.816, 23.486], [10.379, 7.992, 20.243], [1.047, 9.816, 21.921], [5.183, 2.813, 18.422], [5.192, 4.602, 20.29], [2.302, 2.814, 23.502], [7.598, 8.073, 20.028], [10.134, 4.563, 22.404], [8.95, 0.549, 16.277], [7.543, 6.316, 23.489], [2.302, 9.816, 23.502], [9.019, 9.814, 22.105], [0.118, 6.207, 18.103], [2.402, 1.138, 20.004], [6.294, 2.814, 21.899], [1.242, 2.853, 19.782], [8.102, 6.412, 18.272], [7.756, 1.043, 19.994], [7.542, 2.812, 23.488], [3.45, 8.065, 23.918], [4.881, 4.568, 22.382], [4.039, 4.566, 18.562], [6.648, 6.221, 19.76], [1.047, 2.81, 21.92], [3.765, 2.817, 22.103], [9.221, 8.087, 18.597], [3.921, 1.16, 18.631], [2.463, 4.515, 19.976], [4.88, 8.069, 22.38], [4.882, 1.068, 22.382], [0.091, 9.81, 18.323], [1.006, 8.067, 23.879], [8.689, 4.562, 23.92], [8.735, 4.718, 16.319], [10.136, 8.066, 22.404], [7.742, 4.494, 19.864], [10.405, 1.056, 20.242], [8.077, 9.741, 18.286], [1.006, 1.067, 23.879], [8.692, 1.062, 23.92], [8.353, 9.608, 13.902], [9.02, 6.315, 22.11], [3.449, 4.567, 23.917], [2.939, 6.405, 18.46], [4.293, 7.993, 17.173], [5.583, 5.841, 18.107], [7.879, 2.535, 15.726], [3.01, 9.681, 18.579], [7.932, 2.667, 18.058], [1.216, 1.268, 13.282], [3.677, 8.042, 18.82], [9.27, 8.163, 16.248], [8.364, 9.52, 15.668], [5.098, 6.514, 15.009], [2.316, 6.642, 15.181], [10.42, 2.78, 18.258], [3.953, 4.193, 16.4], [6.786, 8.946, 15.984], [2.878, 2.929, 16.197], [1.438, 3.698, 15.863], [2.653, 2.85, 18.126], [6.938, 6.458, 16.328], [0.128, 5.894, 15.658], [3.815, 7.422, 15.478], [2.371, 4.634, 13.681], [6.24, 1.18, 15.242]]}, "structure_after_r2SCAN": {"cell_angstrom": [10.5, 10.5, 29.0], "elements": "Si Si Si O O Si O Si O O O O O Si O Si O Si O O O Si O O Si O O O O O Si Si Si O Si Si O Si O O O O Si O Si O O O O O Si Si O O O Si Si O O O Si O O Si O O O O O O O O Hf O O O Hf O O O O O O O O O O O Hf Hf O O O O Hf O Hf Hf Hf Hf Hf O O O O Hf O Hf O Hf Hf O O O O Hf O O Hf O Hf Hf Hf O O Hf Hf O Hf Hf O O O O Hf O O O O O O O O O O O Ca O O O V O V O O O O O V O O Ca Ca V Ca O", "tags": "1000001001111010101000100000111111001100000110100011111111101111011010001222122122122221111112211121212112121222112111222112211122122121112212211111111111111111111111", "positions_angstrom": [[4.213, 6.275, 11.647], [4.351, 6.326, 8.661], [2.448, 8.462, 7.813], [2.838, 4.144, 5.972], [7.627, 9.33, 5.115], [5.653, 1.527, 7.562], [5.373, 0.54, 8.784], [7.677, 0.293, 5.809], [6.146, 0.677, 6.243], [0.001, 4.602, 13.034], [7.87, 7.347, 12.346], [3.717, 6.355, 10.11], [3.526, 8.53, 14.88], [7.079, 5.138, 5.915], [7.614, 9.664, 11.146], [1.261, 4.443, 6.222], [2.102, 3.925, 10.078], [0.442, 7.311, 6.163], [4.155, 9.812, 10.712], [1.574, 8.473, 6.429], [0.241, 3.421, 5.421], [9.214, 2.897, 5.738], [8.098, 4.751, 11.887], [8.537, 1.519, 5.078], [8.112, 7.9, 5.745], [5.745, 7.101, 8.503], [7.882, 7.853, 7.366], [10.353, 6.924, 7.614], [10.025, 3.991, 10.297], [9.984, 10.28, 11.64], [0.134, 7.55, 9.104], [9.015, 9.965, 10.374], [7.423, 6.126, 11.364], [0.571, 6.209, 9.902], [7.291, 6.694, 8.355], [4.309, 4.074, 6.651], [3.482, -0.135, 13.113], [7.345, 8.872, 12.537], [3.362, 9.729, 8.161], [4.557, 2.524, 6.963], [8.149, 4.062, 5.353], [8.451, 0.153, 7.227], [8.473, 1.536, 8.095], [9.506, 8.589, 9.66], [3.951, 0.113, 9.346], [7.405, 5.312, 7.507], [1.437, 8.489, 9.066], [3.285, 7.091, 7.727], [7.002, 2.208, 8.165], [9.685, 7.836, 5.31], [4.272, 9.243, 12.218], [9.558, 3.994, 11.887], [7.907, 6.434, 9.826], [3.625, 5.1, 12.465], [9.381, 2.371, 12.26], [0.027, 1.252, 11.97], [2.321, 2.393, 10.504], [8.927, 0.857, 9.522], [0.89, 1.684, 10.679], [4.376, 4.826, 8.086], [2.688, 1.261, 13.185], [5.836, 6.123, 11.48], [3.048, 2.273, 11.958], [0.767, 4.646, 9.459], [0.984, 4.418, 7.842], [3.128, 1.497, 9.456], [5.78, 9.153, 12.81], [9.368, 2.627, 7.335], [3.745, 7.736, 12.249], [7.318, 6.586, 5.18], [1.026, 5.926, 5.585], [5.529, 4.662, 5.725], [0.807, 9.268, 19.806], [3.216, 5.704, 22.043], [5.703, 0.457, 23.802], [3.216, 9.203, 22.045], [6.097, 2.178, 19.724], [5.745, 5.704, 21.845], [0.498, 5.7, 21.866], [1.824, 7.434, 20.102], [5.702, 3.955, 23.8], [2.904, 0.45, 23.863], [4.646, 0.397, 20.22], [8.143, 7.451, 23.866], [0.458, 3.95, 23.822], [5.703, 7.46, 23.795], [8.472, 2.197, 22.051], [3.06, 2.153, 14.463], [6.05, 9.284, 19.636], [4.7, 9.919, 15.891], [4.497, 7.512, 19.916], [9.878, 3.972, 20.148], [4.977, 9.827, 17.932], [5.745, 9.21, 21.841], [1.755, 5.701, 23.446], [3.097, 0.608, 16.493], [0.748, 5.626, 19.744], [8.623, 3.913, 18.274], [9.59, 0.448, 22.346], [8.684, 0.418, 18.458], [6.996, 9.202, 23.43], [9.842, 7.376, 20.193], [0.499, 9.202, 21.865], [4.633, 2.235, 18.388], [4.676, 4.006, 20.25], [1.754, 2.199, 23.445], [7.069, 7.495, 19.969], [9.587, 3.948, 22.348], [8.517, 0.049, 16.311], [6.996, 5.701, 23.432], [1.754, 9.201, 23.446], [8.472, 9.199, 22.049], [-0.396, 5.616, 18.056], [1.871, 0.549, 19.927], [5.747, 2.2, 21.843], [0.708, 2.262, 19.726], [7.583, 5.814, 18.231], [7.21, 0.441, 19.933], [6.995, 2.198, 23.432], [2.903, 7.451, 23.862], [4.334, 3.953, 22.326], [3.512, 4.01, 18.552], [6.134, 5.626, 19.717], [0.5, 2.195, 21.864], [3.218, 2.202, 22.047], [8.692, 7.502, 18.544], [3.387, 0.578, 18.547], [1.924, 3.92, 19.948], [4.333, 7.455, 22.324], [4.335, 0.453, 22.326], [-0.452, 9.207, 18.295], [0.459, 7.452, 23.823], [8.142, 3.948, 23.864], [8.268, 4.153, 16.269], [9.588, 7.451, 22.348], [7.22, 3.898, 19.831], [9.874, 0.462, 20.193], [7.524, 9.146, 18.186], [0.459, 0.452, 23.823], [8.145, 0.447, 23.864], [8.119, 9.299, 13.933], [8.473, 5.7, 22.054], [2.902, 3.952, 23.861], [2.402, 5.834, 18.453], [3.786, 7.381, 17.16], [5.075, 5.259, 18.075], [7.489, 2.025, 15.663], [2.453, 9.09, 18.495], [7.402, 2.104, 18.019], [1.07, 1.08, 13.212], [3.133, 7.473, 18.785], [8.758, 7.613, 16.228], [7.934, 9.025, 15.673], [4.63, 6.014, 14.972], [1.861, 6.15, 15.176], [9.897, 2.183, 18.198], [3.397, 3.781, 16.436], [6.322, 8.479, 15.817], [2.409, 2.452, 16.172], [0.958, 3.128, 15.728], [2.116, 2.29, 18.061], [6.449, 5.898, 16.274], [-0.302, 5.292, 15.564], [3.352, 6.938, 15.446], [2.172, 4.313, 13.673], [5.822, 0.736, 15.215]]}, "run_times": ["melt and quench of 2 cells with the learned potential PET-MAD, 64 runs (166 atoms): 2,355 to 5,177 s each on 4 vCPUs (AMD EPYC, Intel Xeon).", "r²SCAN relaxation, 128 runs (166 atoms): 123 to 894 s each on 16 vCPUs (AMD EPYC, Intel Xeon).", "HSE06 single point, 4 runs (166 atoms): 862 to 1,132 s each on 16 vCPUs (Intel Xeon)."]}